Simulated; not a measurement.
{"formula": "Ca2Pt7CuP3", "space_group": "I-4m2", "property": "plasma frequency and Fermi velocity", "method": {"name": "r²SCAN", "program": "The DFT code and BoltzTraP2 26.3.1", "known_error": "In our tests on 28 metals, its plasma frequencies missed the measured ones by 13% in the median and were mostly too high, most of all in the magnets Fe and FeSn, at 1.7 and 2.6 times the measured."}, "notes": ["BoltzTraP2 interpolated the bands from 641 irreducible k-points. The sums over the Fermi surface are at 300 K, without spin–orbit coupling. The plasma frequency is Drude's, unscreened. All electrons are taken to have one mean free path λ, which isn't calculated. Correlations that make electrons heavier are left out."], "structure": {"cell": {"a": 4.034, "c": 26.475}, "sites": [["Ca", "4e", 0, 0, 0.3359], ["Pt", "2a", 0, 0, 0], ["Pt", "4e", 0, 0, 0.2069], ["Pt", "4f", 0, 0.5, 0.0719], ["Pt", "4f", 0, 0.5, 0.5729], ["Cu", "2b", 0, 0, 0.5], ["P", "2c", 0, 0.5, 0.25], ["P", "4e", 0, 0, 0.1209]], "relaxed_in": "r²SCAN", "starting_structure": "a calculated one, made by putting other elements into a structure from the Materials Project or the Crystallography Open Database and relaxing it with the learned potential PET-OMat"}, "values": {"plasma_frequency_eV": 2.93, "rms_fermi_velocity_1e5_m_per_s": 4.34, "resistivity_times_mean_free_path_1e-16_ohm_m2": 26.4, "lowest_plasma_frequency_eV": 1.58, "highest_plasma_frequency_eV": 3.41, "resistivity_times_mean_free_path_along_best_axis_1e-16_ohm_m2": 19.8, "resistivity_times_mean_free_path_along_worst_axis_1e-16_ohm_m2": 77.3}, "ground_state": {"method": "r²SCAN", "program": "dft", "energy_above_hull_meV_per_atom": 7, "magnetic_order": "none"}, "notes_on_the_results": {"notes": ["The plasma frequency is 3.41 eV in the ab plane and 1.58 along c, with a root mean square of 2.93. On their own k-mesh, these sums have 0.29 states per eV and atom at the Fermi level.", "The resistivity times λ is 19.8 × 10⁻¹⁶ Ω m² in the ab plane and 77.3 along c, with a harmonic mean of 26.4."]}, "run_times": {"this_property": ["r²SCAN single point with band energies (13 atoms, 200 k-points, bands at 51 k-points): 35 s on 4 vCPUs (AMD EPYC).", "r²SCAN single point with band energies, 6 runs (13 atoms, 200 k-points): from 16 s (bands at 106 k-points) to 56 s (bands at 320 k-points) on 16 vCPUs (AMD EPYC), summing to 3.9 min.", "BoltzTraP2, band interpolation and Boltzmann transport, 4 runs (13 atoms, 8 bands): from 2 s (51 irreducible k-points) to 5 s (641 irreducible k-points) on 4 vCPUs (AMD EPYC), summing to 14 s.", "Together these used 65 vCPU-minutes."]}}